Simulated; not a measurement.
{"formula": "La3Y7", "space_group": "C2/m", "property": "relaxed structure and formation energy", "method": {"name": "r²SCAN", "program": "dft", "known_error": "On alloys and other crystals with few anions or none in our tests, it missed measured formation enthalpies by 0.05 eV per atom and volumes by 1.5% on average. Its competing phases and elements may have used any of our builds. Put on one zero, their energies agreed within 0.13 meV per atom in nine of ten, but about one magnetic run in fifty ended in another state."}, "notes": ["A learned potential took the relaxation's first steps, and DFT finished it. No distortion of lower symmetry was looked for, except any that an order of spins or orbitals brings, so the crystal may be unstable against one.", "The hull is built from a list of measured and predicted phases of these elements, in the same method. Most of those were relaxed by a learned potential and then loosely by DFT, which in a few left the potential's cell as it was.", "In our tests the cohesive energies of 22 transition metals missed by 0.4 eV per atom on average, and a compound carries its elements' errors in proportion.", "The states at the Fermi level are averaged over about 0.1 eV.", "A label such as La1 counts that element's sites, in the structure's order.", "The formation energy is relative to double hcp La and hcp Y (ferromagnetic in r²SCAN, unlike the real metal; the moments lower that metal by about 40 meV per Y atom).", "Our list of phases has no other structure of this formula, so none was compared."], "caution": "Some of these results are doubtful; see the notes after them.", "values": {"formation_energy_eV_per_atom": 0.059, "energy_above_hull_meV_per_atom": 59, "cohesive_energy_eV_per_atom": 4.0, "band_gap_eV": 0.0, "states_at_fermi_level_per_eV_per_atom": 1.15, "unenhanced_sommerfeld_coefficient_mJ_per_K2_per_mol_of_atoms": 2.7, "density_g_per_cm3": 4.99, "volume_Å3_per_atom": 34.58, "magnetic_order": "antiferromagnetic", "kind_of_order_is_decided_in_this_method": true, "net_moment_μB_per_formula_unit": 0.0, "dimensions_of_bonding": 3, "is_polar": false, "nearest_neighbours_Å": {"Y–Y": 3.31, "La–Y": 3.45}, "neighbours": {"La1": "12 Y at 3.56 to 3.94 Å and 2 La at 4.07 Å", "La2": "9 Y at 3.45 to 4.02 Å and 3 La (2 at 3.64 and 1 at 4.07 Å) [anticuboctahedron]", "Y1": "4 La (2 at 3.56 and 2 at 4.02 Å) and 10 Y (4 at 3.71, 4 at 3.79 and 2 at 3.90 Å)", "Y2": "5 La at 3.47 to 3.94 Å and 7 Y at 3.47 to 3.90 Å [anticuboctahedron]", "Y3": "6 Y at 3.31 to 3.79 Å and 5 La (2 at 3.45, 1 at 3.58 and 2 at 3.85 Å)", "Y4": "8 Y at 3.31 to 3.76 Å and 3 La (1 at 3.66 and 2 at 3.76 Å)"}, "lowest_mixture_of_other_formulas": [{"formula": "Y", "share_of_atoms": 0.7}, {"formula": "La", "share_of_atoms": 0.3}], "energy_above_that_mixture_meV_per_atom": 59}, "structure": {"cell": {"a": 17.173, "b": 5.776, "c": 7.126, "beta": 101.89}, "sites": [["La", "2a", 0, 0, 0], ["La", "4i", 0.216, 0, 0.8498], ["Y", "2c", 0, 0, 0.5], ["Y", "4i", 0.2076, 0, 0.3591], ["Y", "4i", 0.3961, 0, 0.2069], ["Y", "4i", 0.407, 0, 0.697]], "relaxed_in": "r²SCAN", "before_relaxation": {"source": "a calculated one from the Alexandria database", "space_group": "C2/m", "cell": {"a": 16.951, "b": 5.758, "c": 7.084, "beta": 102.27}, "sites": [["La", "2a", 0, 0, 0], ["La", "4i", 0.2149, 0, 0.8487], ["Y", "2c", 0, 0, 0.5], ["Y", "4i", 0.2087, 0, 0.3567], ["Y", "4i", 0.3978, 0, 0.2011], ["Y", "4i", 0.4044, 0, 0.6928]]}}, "notes_on_the_results": {"notes": ["DFT often gives a metal weak moments that the real one lacks, so this one's may not be real."]}, "run_times": {"relaxation_and_ground_state": ["The learned potential PET-MAD, first guess at the structure, which DFT may not use (10 atoms): 16 s on 4 vCPUs (AMD EPYC).", "r²SCAN single point, 2 runs (10 atoms): 13 s (100 k-points, light settings) and 31 s (36 k-points, spin-polarised) on 4 vCPUs (AMD EPYC).", "r²SCAN single point, 12 runs (10 atoms, spin-polarised): from 11 s (100 k-points, light settings) to 2.3 min (288 k-points) on 16 vCPUs (AMD EPYC), summing to 6.3 min.", "r²SCAN relaxation, 3 runs (10 atoms, spin-polarised): from 72 s (128 k-points, 7 steps) to 4.4 min (288 k-points, 5 steps) on 16 vCPUs (AMD EPYC), summing to 7.2 min.", "r²SCAN single point with band energies (10 atoms, 288 k-points, bands at 209 k-points, spin-polarised): 2.4 min on 16 vCPUs (AMD EPYC).", "Together these used 4.3 vCPU-hours."]}}